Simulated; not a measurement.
{"formula": "SnSbBS4", "space_group": "P2_1", "property": "Seebeck coefficient against doping and temperature", "of": {"carriers": "holes"}, "method": {"name": "Boltzmann equation at a constant relaxation time, on r²SCAN's bands with spin–orbit coupling and without rVV10", "program": "The DFT code and BoltzTraP2 26.3.1", "known_error": "In our only tests with gaps over 1 eV in r²SCAN, on three oxides and TiCoSb, whose gaps reach 2.2 eV, it fell short of all 14 measured coefficients, typically by a third."}, "notes": ["BoltzTraP2 interpolated the bands from 271 k-points that symmetry leaves distinct, and misses further points near the edges by about 2 meV.", "Each mass is that of one parabolic band with as many holes and the same conductivity or Seebeck coefficient.", "While one sign of carrier conducts, the coefficient depends on how the relaxation time changes with energy, and not on its length. The second set of values has scattering in proportion to the density of states, which in doped crystals missed measurements by more, nearly always falling short, and sometimes had the wrong sign.", "The highest power factor is sought among the dopings of 10¹⁷ to 10²¹ per cm³ that give the coefficient the carriers' own sign, and leave the Fermi level within 0.5 eV of the gap.", "Doping only moves the Fermi level in the static crystal's bands, which is crude at 10²¹ per cm³. Phonon drag and polarons are left out, and whether the crystal can be so doped or so heated isn't calculated.", "The remaining notes are on the crystal's structure and ground state.", "The gap in r²SCAN+rVV10 is typically 20 to 30% too narrow, by our tests."], "caution": "Some of these results are doubtful; see the notes after them.", "values": {"net_doping_per_cm3": [1e+18, 1e+19, 1e+20, 1e+21], "seebeck_coefficient_microvolt_per_K": {"300 K": [601, 403, 208, 47], "600 K": [668, 470, 272, 86], "900 K": [705, 506, 308, 116]}, "seebeck_coefficient_with_scattering_by_density_of_states_microvolt_per_K": {"300 K": [570, 374, 190, 44], "600 K": [653, 455, 259, 74], "900 K": [688, 489, 292, 94]}, "seebeck_coefficient_by_axis_microvolt_per_K": {"best conducting": {"300 K": [603, 405, 210, 46], "600 K": [668, 470, 272, 86], "900 K": [704, 506, 308, 116]}, "second": {"300 K": [611, 413, 218, 51], "600 K": [676, 477, 279, 87], "900 K": [707, 509, 310, 111]}, "third": {"300 K": [539, 341, 148, 36], "600 K": [618, 420, 226, 87], "900 K": [688, 490, 297, 160]}}, "conductivity_over_relaxation_time_1e18_per_ohm_m_s": {"300 K": [0.017, 0.17, 1.7, 15], "600 K": [0.016, 0.16, 1.6, 14], "900 K": [0.015, 0.15, 1.5, 13]}, "conductivity_over_relaxation_time_by_axis_1e18_per_ohm_m_s": {"best conducting": {"300 K": [0.036, 0.36, 3.5, 32], "600 K": [0.034, 0.34, 3.3, 31], "900 K": [0.032, 0.32, 3.1, 29]}, "second": {"300 K": [0.012, 0.12, 1.2, 12], "600 K": [0.011, 0.12, 1.1, 11], "900 K": [0.011, 0.11, 1.1, 10]}, "third": {"300 K": [0.0034, 0.033, 0.27, 1.1], "600 K": [0.002, 0.019, 0.18, 1.1], "900 K": [0.0016, 0.016, 0.15, 1.2]}}, "undoped_seebeck_coefficient_microvolt_per_K": {"900 K": -411}, "undoped_seebeck_coefficient_with_scattering_by_density_of_states_microvolt_per_K": {"900 K": -599}, "undoped_seebeck_coefficient_by_axis_microvolt_per_K": {"best conducting": {"900 K": -760}, "second": {"900 K": 81}, "third": {"900 K": -474}}, "undoped_conductivity_over_relaxation_time_1e18_per_ohm_m_s": {"900 K": 0.00013}, "undoped_conductivity_over_relaxation_time_by_axis_1e18_per_ohm_m_s": {"best conducting": {"900 K": 0.00017}, "second": {"900 K": 0.00013}, "third": {"900 K": 8.4e-05}}, "undoped_carriers_of_each_sign_per_cm3": {"900 K": 2800000000000000.0}, "fermi_level_below_the_valence_band_top_eV": {"300 K": [-0.12, -0.06, 0.01, 0.16], "600 K": [-0.29, -0.17, -0.04, 0.16], "900 K": [-0.47, -0.29, -0.11, 0.14]}, "conductivity_mass_in_electron_masses": {"300 K": [1.7, 1.7, 1.7, 1.9], "600 K": [1.8, 1.8, 1.8, 2.0], "900 K": [1.9, 1.9, 1.9, 2.1]}, "seebeck_mass_in_electron_masses": {"300 K": [2.3, 2.3, 2.2, 1.6], "600 K": [1.9, 1.9, 1.9, 1.5], "900 K": [1.7, 1.7, 1.7, 1.4]}, "highest_power_factor_over_relaxation_time_1e10_W_per_m_K2_s": {"300 K": 7.6, "600 K": 15, "900 K": 21}, "doping_at_that_power_factor_per_cm3": {"300 K": 2e+20, "600 K": 3e+20, "900 K": 5e+20}, "seebeck_coefficient_at_that_power_factor_microvolt_per_K": {"300 K": 165, "600 K": 169, "900 K": 175}, "gap_of_these_bands_eV": 1.8}, "structure": {"cell": {"a": 5.976, "b": 6.22, "c": 9.264, "beta": 108.03}, "sites": [["Sn", "2a", 0.2311, 0, 0.4376], ["Sb", "2a", 0.1975, 0.9277, 0.8389], ["B", "2a", 0.3386, 0.4254, 0.8007], ["S", "2a", 0.0586, 0.4209, 0.8367], ["S", "2a", 0.0884, 0.411, 0.4205], ["S", "2a", 0.4872, 0.1786, 0.7814], ["S", "2a", 0.4945, 0.6712, 0.7931]], "relaxed_in": "r²SCAN+rVV10", "starting_structure": "a guess, made by putting other elements into another crystal's structure, and relaxing or resizing it with learned potentials"}, "ground_state": {"method": "r²SCAN+rVV10", "program": "dft", "energy_above_hull_meV_per_atom": 0, "magnetic_order": "none"}, "notes_on_the_results": {"notes": ["The bands have a gap of 1.80 eV, against a gap of 1.82 eV without spin–orbit coupling.", "Within 0.3 eV of their top, the valence bands have maxima at a point near k = (0.49, 0, −0.25) (2 valleys). Here k is in the reciprocal axes of the conventional cell. Valleys with a barrier of under 15 meV between them count as one.", "The undoped values hang on the gap, and the coefficient above all on the assumption that electrons and holes have the same relaxation time. At 900 K they hold only for a perfect crystal, since a real one's defects can outnumber so few carriers. At 900 K the coefficient can be tens of μV/K off, since the sums count no state over 18 kT from the Fermi level. At 300 and 600 K the gap is too wide for the sums to give them.", "The values without an axis are for grains of all orientations side by side. In so low a symmetry the axes are the conductivity's principal ones, which are found anew at each doping and temperature. It can conduct under 5% as well along the third as it does at best, so the coefficient there is of little use."]}, "run_times": {"this_property": ["r²SCAN single point, 2 runs (14 atoms): 10 s (30 k-points) and 31 s (120 k-points) on 4 vCPUs (AMD EPYC).", "r²SCAN single point with band energies (14 atoms, 30 k-points, bands at 101 k-points): 16 s on 16 vCPUs (AMD EPYC).", "r²SCAN single point with band energies, 2 runs (14 atoms, 30 k-points): 20 s (bands at 20 k-points) and 23 s (bands at 36 k-points) on 4 vCPUs (AMD EPYC).", "r²SCAN+SOC single point with band energies, 3 runs (14 atoms, 30 k-points): from 42 s (bands at 39 k-points) to 2.4 min (bands at 190 k-points) on 16 vCPUs (Intel Xeon), summing to 4.1 min.", "BoltzTraP2, band interpolation and Boltzmann transport (14 atoms, 20 bands, 271 irreducible k-points): 5 s on 4 vCPUs (AMD EPYC).", "BoltzTraP2, band interpolation and search for valleys (14 atoms, 20 bands, 271 irreducible k-points): 3 s on 4 vCPUs (AMD EPYC).", "Together these used 76 vCPU-minutes."]}}